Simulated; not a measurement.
{"formula": "Ba3Mg4Pd4", "space_group": "Immm", "property": "optical response and colour of a metal", "method": {"name": "r²SCAN", "program": "dft", "known_error": "In our tests on 21 metals, its reflectance near 633 nm missed the measured one by 4 percentage points in the median, but by 19 to 28 in copper, TiN and AuAl₂, and in an earlier test by 38 in VN."}, "notes": ["The spectrum is that of independent particles, without local fields or spin–orbit coupling. The free electrons' damping isn't calculated, but taken as 0.1 eV. The transitions between bands are smeared by 0.1 eV, and their lifetimes, which would smooth peaks and dips, are left out.", "A reflectance is a flat surface's at normal incidence, and the colour is that of its mirror reflection in daylight. They and ε are means over polarisations. The film is free-standing and has that mean ε, and the sunlight is AM1.5G. The sphere is far smaller than the wavelength, and a value for a range is a mean over photon energy. The dip is the lowest clear local minimum from 390 to 750 nm, and its place is only rough.", "The lowest plasmon is taken as the first energy at which ε₁ rises through zero with an ε₂ under 2, or under 5 if that zero is sharp. The strongest peak of energy loss can lie far higher."], "values": {"unscreened_plasma_energy_of_free_electrons_eV": 3.49, "least_unscreened_plasma_energy_over_polarisations_eV": 2.45, "polarisation_of_plasmon_and_onset": "along b", "lowest_plasmon_eV": 6.64, "interband_onset_eV": null, "reflectance_percent": {"450 nm": 45, "550 nm": 52, "633 nm": 56, "650 nm": 57}, "permittivity_at_633_nm": {"ε1": -4.3, "ε2": 13}, "dip_in_reflectance": {"wavelength_nm": 460, "reflectance_percent": 45}, "interband_ε2": {"0.5 eV": 47, "0.75 eV": 40, "1 eV": 28, "1.25 eV": 23, "1.5 eV": 20, "2 eV": 12, "3 eV": 9.8, "5 eV": 2.7}, "plasmonic_quality_−ε1/ε2_at_633_nm": 0.33, "colour_CIELAB": {"L*": 77, "a*": 1, "b*": 6, "C*": 7}, "sunlight_absorbed_by_an_opaque_piece_percent": 42, "daylight_through_a_10_nm_film_percent": 36, "width_of_hyperbolic_range_eV": 0.0, "absorption_of_a_small_sphere_in_water_um2_per_um3": {"400 to 700 nm": 24, "700 to 1350 nm": 6.4}, "mean_interband_ε2_from_800_to_2500_nm": 30}, "structure": {"cell": {"a": 4.476, "b": 8.202, "c": 15.194}, "sites": [["Ba", "2a", 0, 0, 0], ["Ba", "4j", 0.5, 0, 0.3821], ["Mg", "8l", 0, 0.3104, 0.3219], ["Pd", "4h", 0, 0.1897, 0.5], ["Pd", "4i", 0, 0, 0.2206]], "relaxed_in": "r²SCAN", "starting_structure": "a calculated one from the Alexandria database"}, "ground_state": {"method": "r²SCAN", "program": "dft", "energy_above_hull_meV_per_atom": 44, "magnetic_order": "none"}, "notes_on_the_results": {"notes": ["The free electrons' plasma energy is 3.49 eV (3.9 along a, 3.9 along b and 2.5 along c). The plasmon is given for light polarised along b, where the crystal conducts best. With the transitions between bands, the lowest plasmon lies at 6.64 eV, where that polarisation's ε₁ rises through zero and ε₂, with the free electrons' part, is 1.8. By axis, the lowest plasmons are: 7.52 eV along a, 6.64 eV along b and 7.65 eV (a zero at 0.31 eV is too damped) along c.", "For light polarised along b, the ε₂ of the transitions between bands is already over 1 at 0.3 eV, the lowest energy that is looked at, so no onset is given. A clear window, in which it stays under 1 just above the plasmon, is looked for only where the plasmon lies under 5 eV.", "At 633 nm, depending on the polarisation, it reflects 57% along a, 57% along b and 53% along c, a contrast of 5 points by the unrounded values.", "Between 0.5 and 5 eV, a small sphere of it in water absorbs with its most prominent peak at 4.88 eV, where its cross-section for each volume is 156 μm² per μm³ and ε is −2.6 + 2.6i for the polarisation that absorbs most. The sphere's plasmon needs ε₁ near −3.5 and a small ε₂.", "From 0.32 eV to 1.28 eV, ε₁ is negative for one polarisation and positive for another, and that is the widest of several such stretches. But to count as hyperbolic it has to be larger in size than ε₂ in both, and no such range is 0.05 eV wide. Within that stretch it comes nearest at 0.69 eV, where ε is −16 + 37i along a, −30 + 61i along b and 7.3 + 40i along c."]}, "run_times": {"this_property": ["r²SCAN single point with independent-particle optics (11 atoms, 240 k-points, 60-point k-mesh for the optics, 186 bands, k·p interpolation between the k-points): 3.0 min on 4 vCPUs (Intel Xeon)."]}}